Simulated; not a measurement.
{"formula": "CoCrWO6", "space_group": "P4_2nm", "property": "refractive index and optical absorption", "method": {"name": "r²SCAN+U by independent particles, moved to HSE06's gap, without excitons, local fields, phonons or spin–orbit coupling", "program": "dft", "known_error": "We have no test on magnets, and in our tests on 54 other crystals with direct gaps over 1.2 eV, it missed the refractive index measured below the gap by 3% on average."}, "notes": ["In a magnet one shift for all transitions is crude, and those within an ion's own shell, which colour many such crystals, are missing. If p, d or f levels of W form a band edge, spin–orbit coupling mixes them, which can brighten a weak or forbidden transition, though not one that parity forbids, and can shrink the spread between polarisations.", "The onsets share the error of HSE06's gap. In our tests on 44 magnetic insulators of 3d metals, HSE06 missed the measured gap, mostly an edge of absorption, by 0.7 eV on average, and was usually too wide.", "The remaining notes are on the crystal's structure and ground state.", "In our tests on oxides, the gap in r²SCAN with a U missed measured ones by 0.5 eV on average, and was about as often too wide as too narrow.", "r²SCAN+U can choose the wrong magnetic order, or give one to a crystal that really has none."], "caution": "Some of these results are doubtful; see the notes after them.", "structure": {"cell": {"a": 4.535, "c": 8.787}, "sites": [["Co", "2a", 0, 0, 0], ["Cr", "2a", 0, 0, 0.3312], ["W", "2a", 0, 0, 0.6637], ["O", "4c", 0.1922, 0.1922, 0.8307], ["O", "4c", 0.1971, 0.1971, 0.1628], ["O", "4c", 0.2006, 0.2006, 0.5061]], "relaxed_in": "r²SCAN+U (U = 2.3 eV on Co, 1 eV on Cr and 3 eV on W)", "starting_structure": "a calculated one from the Alexandria database"}, "values": {"refractive_index_at_long_wavelengths": 2.5, "electronic_permittivity": 6.27, "refractive_index_at_589_nm": 2.68, "refractive_index_at_589_nm_by_polarisation": {"across c": 2.62, "along c": 2.77}, "birefringence_at_long_wavelengths": 0.144, "birefringence_at_589_nm": 0.157, "abbe_number": null, "onset_of_direct_absorption_at_1_per_μm_eV": 2.5, "onset_above_band_gap_eV": 0.33, "onset_of_direct_absorption_at_10_per_μm_eV": 3.29, "direct_absorption_at_589_nm_per_μm": 0, "efficiency_of_an_ideal_solar_cell_0.5_μm_thick_by_direct_absorption_percent": 9.8}, "ground_state": {"method": "r²SCAN+U", "program": "dft", "energy_above_hull_meV_per_atom": 50, "magnetic_order": "antiferromagnetic"}, "notes_on_the_results": {"notes": ["Every transition is moved up by 0.97 eV, which makes the least direct gap 2.36 eV, as in HSE06. The band gap in HSE06 is 2.17 eV, and without phonons nothing is absorbed between the two.", "The transition across r²SCAN+U's least direct gap, at Γ, is weak: its Kane energy 2|p|²/m is 0.06 eV, as a mean over polarisations (0.10 across c and 0.00 along c). The first transition at that point whose mean Kane energy is 1 eV or more lies 1.78 eV higher.", "Some polarisation reaches 1 per μm at 2.37 eV, and at 2.84 eV all of them do, a spread of 0.47 eV. By axis, it is first reached at 2.41 eV across c and 2.84 eV along c. In between, the strongest absorption falls back to 1.1 per μm, at 2.80 eV.", "Up to 9 eV, the mean ε₂, smoothed by 0.1 eV, has a peak of 8.8 at 5.6 eV.", "The mean index rises by 0.1564 from 656 to 486 nm, for an Abbe number of 10.7, which doesn't count, since the crystal absorbs at or near those wavelengths.", "Sunlight (AM1.5G) offers 11.2 mA/cm² above the band gap of 2.17 eV, of which a film 500 nm thick on a mirror, with no reflection at its front, absorbs 5.7 by direct transitions. With only the radiative loss of a perfect absorber with that gap, a film's efficiency would be 9.8%.", "The order of its spins splits polarisations that the given structure makes alike, so the spread of the onsets is unsure, and the birefringence may owe something to that order.", "If this gap lies between the filled and the empty d levels of Co, HSE06 may overstate it, since in pyrite it sets such levels over 1 eV farther apart than GW does (Zhang and Jiang, 2021, Front. Chem. 9, 747972). The onsets would then be too high, and the index too low."]}, "run_times": {"this_property": ["HSE06 single point with band energies (18 atoms, 75 k-points, bands at 10 k-points, spin-polarised): 87 s on 16 vCPUs (AMD EPYC).", "r²SCAN+U single point with independent-particle optics (18 atoms, 192 k-points, 48-point k-mesh for the optics, 156 bands, k·p interpolation between the k-points, spin-polarised): 76 s on 16 vCPUs (AMD EPYC).", "r²SCAN+U single point with independent-particle optics (18 atoms, 192 k-points, 1 k-point for the optics, 53 empty bands, spin-polarised): 98 s on 16 vCPUs (AMD EPYC).", "Together these used 70 vCPU-minutes."]}}